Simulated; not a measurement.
{"formula": "SrCuTeF", "space_group": "P4/nmm", "property": "surface energy and band edges", "of": {"face": "(1 0 1)", "termination": "Sr, with CuF at 0.56 Å beneath it as cut"}, "method": {"name": "r²SCAN on a slab, with HSE06 for the band edges that are marked so", "program": "dft", "known_error": "In our tests on ten faces, ionisation energies were on average 0.4 eV off in HSE06 and 0.8 in r²SCAN, and up to 1.1 and 1.7 too low (MgO), and seven faces' affinities 0.3 and 0.4 eV off on average, and up to 0.9 and 1.2; the surface energy is untested."}, "notes": ["The band edges are the crystal's own, and leave out the face's states in the gap.", "The cut breaks 9.3 Sr–Te (3.43 Å), 4.7 Cu–Cu (3.00 Å), 4.7 Cu–Te (2.66 Å) and 4.7 Sr–F (2.51 Å) bonds per nm², for the two new faces together.", "The Cu–Cu pairs were taken for bonds by their distances alone. Here those atoms are at most weakly bonded to each other, so those pairs are better read as contacts.", "The slab is bare and stoichiometric. A learned potential (PET-OMat) chose its cut and starting positions, from which r²SCAN relaxed it, with its middle held. A reconstruction may have been missed.", "The remaining notes are on the crystal's structure and ground state.", "r²SCAN puts Cu's and Ag's filled d levels too high, so such a compound's gap is typically 0.6 to 1.1 eV too narrow, and can close.", "With spin–orbit coupling a gap in r²SCAN is usually too narrow, so it needn't be nearer the real one than the gap without."], "caution": "Some of these results are doubtful; see the notes after them.", "values": {"surface_energy_J_per_m2": 0.5, "ionisation_energy_eV": 2.66, "electron_affinity_eV": 0.81, "ionisation_energy_hse06_eV": 3.09, "electron_affinity_hse06_eV": 0.55, "gap_at_face_eV": 1.2, "filled_surface_states_above_valence_top_eV": 0.19, "empty_surface_states_below_conduction_bottom_eV": 0.45, "tensile_surface_stress_averaged_over_directions_N_per_m": 0.0, "outer_atoms_move_out_from_slab_middle_A": {"Sr": -0.34}}, "structure": {"origin_choice": 2, "cell": {"a": 4.24, "c": 9.206}, "sites": [["Sr", "2c", 0.25, 0.25, 0.3542], ["Cu", "2a", 0.75, 0.25, 0], ["Te", "2c", 0.25, 0.25, 0.8262], ["F", "2b", 0.75, 0.25, 0.5]], "relaxed_in": "r²SCAN", "starting_structure": "a calculated one from the Materials Project", "slab": {"atoms": 40, "thickness_A": 19.3, "surface_cell": {"a": 4.24, "b": 10.14, "gamma": 90.0}}}, "ground_state": {"method": "r²SCAN", "program": "dft", "energy_above_hull_meV_per_atom": 11, "magnetic_order": "none"}, "notes_on_the_results": {"notes": ["The lowest of the face's empty states lies only 1.26 eV under the vacuum level, and so may reach well outside the face.", "The values leave out spin–orbit coupling, which takes the crystal's gap from 1.84 to 1.69 eV, and can move both band edges.", "Another cut of this face gives 0.48 J/m²."]}, "run_times": {"this_property": ["The learned potential PET-OMat, first guess at the structure, which DFT may not use (8 atoms): 11 s on 4 vCPUs (AMD EPYC).", "The learned potential PET-OMat, screening and relaxations of candidate slabs, 3 runs (at most 128 atoms): from 45 s (1 face) to 3.8 min (12 faces) on 16 vCPUs (AMD EPYC), summing to 5.4 min.", "r²SCAN relaxation in a fixed cell, 8 runs (8 k-points, cell with vacuum): from 21 s (24 atoms, 4 steps) to 46 s (40 atoms, 7 steps) on 16 vCPUs (AMD EPYC), summing to 4.3 min.", "r²SCAN single point, 11 runs: from 10 s (8 atoms, 80 k-points) to 52 s (32 atoms, 10 k-points, cell with vacuum) on 4 vCPUs (AMD EPYC), summing to 4.9 min.", "r²SCAN single point, 4 runs (cell with vacuum): from 16 s (40 atoms, 15 k-points) to 32 s (40 atoms, 10 k-points) on 16 vCPUs (AMD EPYC), summing to 91 s.", "r²SCAN single point with band energies, 4 runs (bands at 21 k-points, cell with vacuum): from 45 s to 63 s (both of those: 40 atoms, 10 k-points) on 16 vCPUs (AMD EPYC), summing to 3.5 min.", "r²SCAN single point with band energies, 2 runs (8 atoms, bands at 1 k-point): 8 s (64 k-points) and 8 s (75 k-points) on 4 vCPUs (AMD EPYC).", "HSE06 single point (8 atoms, 64 k-points): 8 s on 16 vCPUs (AMD EPYC).", "HSE06 single point, 4 runs (cell with vacuum): from 4.8 min (24 atoms, 6 k-points) to 6.5 min (32 atoms, 3 k-points) on 16 vCPUs (AMD EPYC), summing to 22 min.", "Together these used 10 vCPU-hours.", "These runs were for 4 cuts of its faces together."]}}